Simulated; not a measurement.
{"formula": "K4Nb6O17", "space_group": "Pnma", "property": "the electronic and static permittivities, Born charges and optical vibrations at Γ", "method": {"name": "the dielectric response, starting from the crystal as relaxed in revPBE+D3", "program": "our DFT code", "run_in": "revPBE+D3", "as_run": ["Our DFT code calculated the response to a field and the vibrations at Γ by perturbation theory in revPBE+D3, for the relaxed crystal."], "by_quantity": ["birefringence: revPBE+D3, of the electrons alone, at long wavelengths; in size", "refractive index: revPBE+D3, of the electrons alone, at long wavelengths"], "in_general": "Perturbation theory gives the electronic permittivity and, except in most magnets, the Born charges. Where it can't take the ground state's functional, another stands in. Harmonic vibrations give the ions' part. Against measurements, r²SCAN's electronic permittivity was typically 5% off (HSE06's 2%), at worst 31% high or 66% low, and the top frequency 3%. Across 120 crystals, r²SCAN's static permittivity was typically 4% off below 20, and 21% above. Our DFT code gives the electrons' response and force constants. A repeat uses VASP. Our own scripts take slopes where runs give only forces or Berry phases, impose symmetry and sum rules, find the modes, and apply Gonze and Lee's formulas."}, "notes": ["Our DFT code calculated the response to a field and the vibrations at Γ by perturbation theory in revPBE+D3, for the relaxed crystal."], "caution": "Some of these results are doubtful; see the notes after them.", "structure": {"cell": {"a": 33.143, "b": 7.846, "c": 6.511}, "sites": [["K", "4c", 0.0199, 0.25, 0.2118], ["K", "4c", 0.0832, 0.25, 0.672], ["K", "4c", 0.2179, 0.25, 0.3551], ["K", "4c", 0.2807, 0.25, 0.8513], ["Nb", "4c", 0.405, 0.25, 0.3615], ["Nb", "4c", 0.4515, 0.25, 0.8181], ["Nb", "8d", 0.1258, 0.0067, 0.2401], ["Nb", "8d", 0.1749, 0.0025, 0.7978], ["O", "4c", 0.0039, 0.25, 0.6255], ["O", "4c", 0.1202, 0.25, 0.2137], ["O", "4c", 0.1695, 0.25, 0.7801], ["O", "4c", 0.3422, 0.25, 0.2864], ["O", "4c", 0.38, 0.25, 0.7011], ["O", "4c", 0.4293, 0.25, 0.1097], ["O", "4c", 0.4549, 0.25, 0.5144], ["O", "8d", 0.0677, 0.5108, 0.3107], ["O", "8d", 0.1082, 0.5116, 0.9142], ["O", "8d", 0.1486, 0.0036, 0.5001], ["O", "8d", 0.1798, 0.5028, 0.0954], ["O", "8d", 0.2257, 0.523, 0.712]], "relaxed_in": "revPBE+D3", "starting_structure": "a measured one from the Crystallography Open Database"}, "values": {"electronic_permittivity": 3.98, "static_permittivity": 24.1, "refractive_index": 1.995, "birefringence": 0.236, "lowest_optical_vibration_at_Γ_in_cm⁻¹": 16, "highest_vibration_at_Γ_without_the_longitudinal_shift_in_cm⁻¹": 901, "highest_vibration_at_Γ_with_the_longitudinal_shift_in_cm⁻¹": 918}, "notes_on_the_results": {"notes": ["Electronic permittivity ε∞, with the ions held: 3.39 along a, 4.31 along b and 4.25 along c, with a mean of 3.98. Well below the gap and above the vibrations, the mean gives a refractive index of 1.995, and the birefringence is 0.236.", "Born charges in e, as means over directions, with their range over an element's sites: K +1.31 to +1.32, Nb +4.88 to +6.44, O −3.21 to −1.82.", "Static permittivity, with the ions free and the cell held: 9.41 along a, 39.6 along b and 23.3 along c, with a mean of 24.1. Of the 20.1 that the ions add to the mean, 1.98 comes from the vibration at 76 cm⁻¹ (kinetic energy 83% Nb and 15% O), 1.95 from that at 155 cm⁻¹ (57% O, 26% Nb and 17% K) and 1.84 from that at 167 cm⁻¹ (75% O and 23% Nb). The lowest vibration that adds 0.1 or more is at 67 cm⁻¹ (63% Nb, 19% O and 17% K), and adds 0.49. The polar vibrations' mean frequency, weighted by what each adds and taken over inverse squares, is 126 cm⁻¹. That leaves out those under 67 cm⁻¹, which together add only 0.06.", "Optical vibrations at Γ, without the longitudinal shift, run from 16 to 901 cm⁻¹, and number 321. The lowest one's kinetic energy is 58% Nb, 26% O and 15% K, and the highest one's 86% O and 14% Nb. With the field that a long polar wave brings, the highest frequency in any direction is 918 cm⁻¹, and that vibration's kinetic energy is 92% O.", "The lowest frequency is too near zero to tell whether the crystal would distort, since for such a vibration a real one under 20 cm⁻¹ can't be told from an imaginary one."], "on_the_method": {"caveats": ["The lowest frequency is too near zero to tell whether the crystal would distort, since for such a vibration a real one under 20 cm⁻¹ can't be told from an imaginary one."]}}, "run_times": {"this_calculation": ["Our DFT code, revPBE+D3 DFPT Γ-point phonons, permittivity and Born charges with their ground state (108 atoms, 12 k-points, further k-points of its own for the field's response): 48 min on 16 vCPUs (AMD EPYC)."]}}